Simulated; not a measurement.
{"formula": "Tb2NpN4", "space_group": "Pbam", "property": "relaxed structure and formation energy", "method": {"name": "r²SCAN", "program": "Our DFT code, and our DFT code for spin–orbit coupling", "known_error": "On compounds of Pa to Cm in our tests, with or without rVV10, it missed over 50 measured formation enthalpies by 0.07 to 0.08 eV per atom and 147 volumes by 2.2% on average."}, "notes": ["A learned potential took the relaxation's first steps, and DFT finished it. No distortion of lower symmetry was looked for, except any that an order of spins or orbitals brings, so the crystal may be unstable against one.", "The values with spin–orbit coupling rest on a further run, with no atom moved and the spins started along c. All the others leave it out. With Pa to Cm we haven't tested the coupling's effect on the formation energy against measurement, and it can differ much between functionals and between programs.", "The hull is built from a list of measured and predicted phases of these elements, in the same method. Most of those were relaxed by a learned potential and then loosely by DFT, which in a few left the potential's cell as it was.", "A label such as N1 counts that element's sites, in the structure's order.", "Our list of phases has no other structure of this formula, so none was compared.", "Tb is calculated as trivalent, with its 4f electrons held in the core, so their moment and levels are left out. Its PAW file is pslibrary's, regenerated with an added f projector that was set by agreement with VASP.", "A partly filled 5f shell has several states in r²SCAN, and a calculation can end in one that is up to 0.1 eV per atom above the lowest, with another gap and another ranking of the magnetic orders.", "The moments on neptunium are the spins alone, without the orbital moment, which opposes the spin and is usually as large or larger. The real moments on neptunium, and their order, may be quite different, or they may vanish.", "Neptunium has no stable isotope, so this crystal is radioactive.", "With spin–orbit coupling a gap in r²SCAN is usually too narrow, so it needn't be nearer the real one than the gap without.", "r²SCAN can choose the wrong magnetic order, or give one to a crystal that really has none."], "values": {"formation_energy_eV_per_atom": -1.74, "energy_above_hull_meV_per_atom": 0, "band_gap_eV": 1.02, "gap_is_direct": false, "least_direct_gap_eV": 1.17, "density_g_per_cm3": 10.27, "volume_Å3_per_atom": 14.12, "magnetic_order_without_4f_moments": "antiferromagnetic", "kind_of_order_is_decided_in_this_method": true, "net_moment_without_4f_moments_μB_per_formula_unit": 0.0, "formation_energy_with_spin_orbit_eV_per_atom": -1.775, "band_gap_with_spin_orbit_eV": 0.79, "dimensions_of_bonding": 3, "is_polar": false, "nearest_neighbours_Å": {"Np–N": 2.02, "Tb–N": 2.34}, "neighbours": {"Tb": "7 N (6 at 2.34 to 2.47 and 1 at 2.80 Å), 5 Tb (2 at 3.22, 1 at 3.52 and 2 at 3.53 Å) and 4 Np (2 at 3.51 and 2 at 3.59 Å)", "Np": "6 N (2 at 2.02 and 4 at 2.26 Å, the nearest two 180° apart), 8 Tb (4 at 3.51 and 4 at 3.59 Å) and 2 Np at 3.53 Å [NpN₆ octahedron, uneven bonds, angles 77 to 103°]", "N1": "2 Np at 2.26 Å and 3 Tb (1 at 2.34, 1 at 2.46 and 1 at 2.80 Å)", "N2": "1 Np at 2.02 Å and 4 Tb (2 at 2.46 and 2 at 2.47 Å)"}, "lowest_mixture_of_other_formulas": [{"formula": "TbN", "space_group": "Fm-3m", "share_of_atoms": 0.571, "formation_energy_eV_per_atom": -1.931, "structure_is_from": "the Materials Project"}, {"formula": "Np16N25", "space_group": "R3", "share_of_atoms": 0.366, "formation_energy_eV_per_atom": -1.52, "structure_is_by_analogy": true}, {"formula": "N2", "space_group": "Pa-3", "share_of_atoms": 0.062, "formation_energy_eV_per_atom": -0.016, "structure_is_from": "the Materials Project"}], "energy_above_that_mixture_meV_per_atom": -80}, "structure": {"cell": {"a": 5.824, "b": 9.617, "c": 3.529}, "sites": [["Tb", "4g", 0.0693, 0.3218, 0], ["Np", "2b", 0, 0, 0.5], ["N", "4g", 0.23, 0.0473, 0], ["N", "4h", 0.1384, 0.8076, 0.5]], "relaxed_in": "r²SCAN", "before_relaxation": {"source": "a calculated one from the Alexandria database", "space_group": "Pbam", "cell": {"a": 5.84, "b": 9.691, "c": 3.531}, "sites": [["Tb", "4g", 0.0679, 0.3222, 0], ["Np", "2b", 0, 0, 0.5], ["N", "4g", 0.2283, 0.0466, 0], ["N", "4h", 0.1395, 0.8071, 0.5]]}}, "notes_on_the_results": {"notes": ["Through its 7 N, Tb shares faces with 2 Tb, edges with 3 Tb and 4 Np, and corners with 6 Tb and 2 Np. Through its 6 N, Np shares edges with 8 Tb and 2 Np, and corners with 4 Tb.", "The formation energy is relative to hcp Tb (with weak ferromagnetic 5d moments in r²SCAN; another order or stacking of that metal may lie slightly lower), α-Np and N₂ molecules.", "The relaxed crystal is itself among the listed phases, one from Alexandria.", "Formation energies here have false steps from one lanthanide to the next. The energy above the hull mostly cancels these steps. These calculations overstate the lanthanides' contraction. In our r²SCAN tests against measured cells, insulators' volumes were typically 2% too large with Pr or Nd and 1 to 2% too small with Dy to Tm, against 0.5% too large with Y, La or Lu.", "Its gap is called direct or indirect in the zone of the magnetic cell, which is twice as large as the crystal's primitive cell and folds its bands. r²SCAN puts the filled 5f levels of neptunium too high and the empty ones too low, so the real gap may be much wider than r²SCAN's.", "The earlier builds can't add it with PAW files that hold 4f electrons in the core. The runs started from the ground state's moments, but not from its filling of the f orbitals, and may have ended in another. The two runs' gaps are 0.84 eV with the coupling and 1.07 eV without it, and the gap that is given adds that change to the ground state's own. The run with the coupling was started afresh, and also from the state without it. The starts ended within 0.1 meV per atom of each other, and the first is given."]}, "run_times": {"relaxation_and_ground_state": ["The learned potential PET-OMat, first guess at the structure, which DFT may not use (14 atoms): 9 s on 4 vCPUs (Intel Xeon).", "Our DFT code, r²SCAN single point, 5 runs (14 atoms): from 21 s (120 k-points, light settings) to 42 s (120 k-points, spin-polarised, light settings) on 4 vCPUs (Intel Xeon), summing to 2.9 min.", "Our DFT code, r²SCAN single point, 18 runs (spin-polarised): from 6 s (14 atoms, 120 k-points, light settings) to 99 s (28 atoms, 48 k-points, light settings) on 16 vCPUs, summing to 11 min.", "Our DFT code, r²SCAN relaxation (14 atoms, 135 k-points, spin-polarised, 7 steps): 80 s on 16 vCPUs (Intel Xeon).", "Our DFT code, r²SCAN single point with band energies, 2 runs (28 atoms, 96 k-points, spin-polarised): 55 s (bands at 58 k-points) and 57 s (bands at 25 k-points) on 16 vCPUs (Intel Xeon).", "Our DFT code, r²SCAN single point with band energies (28 atoms, 18 k-points, bands at 13 k-points, spin-polarised): 45 s on 16 vCPUs (Intel Xeon).", "Our DFT code, r²SCAN+SOC single point with band energies, 2 runs (28 atoms, 18 k-points, bands at 13 k-points, with a search for the band edges over many further k-points): 2.8 min and 3.2 min (after an SCF without the coupling) on 16 vCPUs (Intel Xeon).", "Together these used 5.8 vCPU-hours."]}}